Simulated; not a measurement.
{"formula": "TiTaRh2", "space_group": "P4/mmm", "property": "orbital make-up of the electronic states", "method": {"name": "r²SCAN, with Löwdin's projections of the states", "program": "our DFT code", "known_error": "In our tests on 61 crystals, our DFT code and VASP agreed within 0.05 eV on a centre and 1 point on a share nine times in ten, but another choice of orbitals often changes a share by 10 to 60% of itself, and typically moves a centre by 0.1 eV, or by 0.3 for an early metal's d and 0.7 for a metal's p."}, "notes": ["Our DFT code projects the states on free atoms' orbitals, made orthogonal by Löwdin's method, and our own script averages over energy, so counts and shares are approximate.", "A shell's centre is the mean energy of the middle 80% of its filled states, over all its element's atoms, and its marks are the means around their 10% and 90% points. Its count includes its share of the bonds, so a formally empty shell has one too.", "Energies are from the Fermi level, and states are counted down to −12 eV, or −17 for Ti 3d and Ta 5d. A shell may have gaps between its marks, so its centre is a mean and needn't be a level. Weight in a distant band can pull a mark far out, and the centre too.", "Densities of states are of both spins, and are converged to about 5%, except beside narrow peaks and in dips. Those at the Fermi level are averaged over about 0.1 eV, so beside a steep edge they take in its tail.", "The rest of the states lies in shells that aren't named, such as most elements' outer s, or in no orbital, as between the atoms. Most metals' empty p shells aren't projected on, so their neighbours' counts and shares take in part of that weight.", "These states are calculated without spin–orbit coupling, which would split Ta 5d."], "structure": {"cell": {"a": 2.919, "c": 7.106}, "sites": [["Ti", "1a", 0, 0, 0], ["Ta", "1b", 0, 0, 0.5], ["Rh", "2h", 0.5, 0.5, 0.2236]], "relaxed_in": "r²SCAN", "starting_structure": "a calculated one from the Alexandria database"}, "values": {"filled_shells": {"Ti 3d": {"electrons_per_atom": 2.7, "centre_eV": -3.02, "lower_mark_eV": -5.1, "upper_mark_eV": -0.6}, "Ta 5d": {"electrons_per_atom": 3.9, "centre_eV": -2.53, "lower_mark_eV": -5.1, "upper_mark_eV": -0.5}, "Rh 4d": {"electrons_per_atom": 8.2, "centre_eV": -3.47, "lower_mark_eV": -5.1, "upper_mark_eV": -1.7}}, "states_at_the_fermi_level_per_eV_per_atom": 0.4, "mean_states_per_eV_per_atom_in_ranges_from_the_fermi_level": {"−1.5 to 0 eV": 0.66, "−0.3 to 0 eV": 0.48, "0 to 0.3 eV": 0.49, "0 to 1.5 eV": 1.11}, "shares_at_the_fermi_level_percent": {"Rh 4d": 35, "Ta 5d": 31, "Ti 3d": 24, "the rest": 11}, "states_at_the_fermi_level_per_eV_per_atom_of_its_element": {"Ti 3d": 0.39, "Ta 5d": 0.5, "Rh 4d": 0.28}}, "ground_state": {"method": "r²SCAN", "program": "our DFT code", "energy_above_hull_meV_per_atom": 13, "magnetic_order": "none"}, "notes_on_the_results": {"notes": ["Within 1.5 eV of the Fermi level the density of states, per eV and atom and averaged over about 0.1 eV, is highest (1.49) at +0.75 eV. Within 1.5 eV of the Fermi level it is lowest (0.38) at +0.05 eV."]}, "run_times": {"this_property": ["Our DFT code, r²SCAN single point with density of states (4 atoms, 720 k-points, 4,840-point k-mesh for the density of states): 21 s on 4 vCPUs (AMD EPYC)."]}}